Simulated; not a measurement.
{"material": "amorphous Hf₆₆Sc₂₀Zr₁₄ oxide", "family": "amorphous high-κ oxides", "design": {"base": "Hf", "second": "Sc", "second_percent": 20, "third": "Zr", "third_percent": 14, "fourth": null, "fourth_percent": 0, "nitrogen": 0}, "nominal_atomic_percent": {"Hf": 22.76, "O": 65.52, "Sc": 6.9, "Zr": 4.83}, "method": "One cell of this glass, which learned potentials quenched from the melt and DFT then relaxed. One cell's values scatter about the glass's. Springs kept the hot anions from pairing. So fast a quench leaves more disorder than a real glass has, and the composition may really crystallise or unmix. VASP then calculated the cells in r²SCAN+rVV10 at one k-point, without spin. A cell counts as relaxed if no force is over 0.15 eV/Å. A learned potential proposes how the ions follow a strain or a field, and directions in which it slides are pinned. That can leave one cell's modulus a fifth too high. The moduli are Voigt's averages, an upper bound. Neighbours are counted within 1.32 times the cation's usual distance to its three nearest anions, and their means are over the cations. The mean bond length averages each kind of bond's median. The formation energy is from the elements' crystals and molecules, whose runs had their own cutoff and k-meshes, with no correction. The electrons' responses are plain r²SCAN's. The spectrum is of independent electrons on a finer mesh, with the empty bands raised by HSE06's shift. Tauc's line is fitted where α is 30,000 to 200,000 per cm, and no gap is given where it ends well below the cells' lowest transitions. The index is at 633 nm, from ε∞ in a finite field, with that spectrum's dispersion.", "check_against_measurements": {"summary": "Against measurements on dense films and bulk glasses of oxides and oxynitrides, this method's mean error, and its root-mean-square error in a change, were: density 1% low and 5% (45 cases); Young's modulus 18% low and 21% (29 cases); index 1% high and 3% (34 cases); dielectric constant κ 3% low and 37% (76 cases); Tauc gap 13% low and 23% (31 cases, and 1 with no value). Over amorphous materials of all sorts, they were 1% high and 2% for 50 bond lengths, and 1% high and 13% for 53 coordination numbers. No formation energy or thermal conductivity was compared.", "properties": {"density": {"bar": "met", "least_change_taken_as_resolved": "12%"}, "Young's modulus": {"bar": "missed, with an error in a change of 21% (23% among films), against a bar of 11% and 64% for predicting no change", "least_change_taken_as_resolved": "26%"}, "refractive index": {"bar": "missed, with an error in a change of 4.1% among films, against a bar of 3.5% and 19% for predicting no change", "least_change_taken_as_resolved": "7%"}, "dielectric constant κ": {"bar": "missed, with an error in a change of 37% (45% among films), against a bar of 15% and 90% for predicting no change", "least_change_taken_as_resolved": "57%"}, "Tauc gap": {"bar": "missed, with an error in a change of 23%, against a bar of 9% and 39% for predicting no change", "least_change_taken_as_resolved": "26%"}, "mean bond length": {"bar": "missed, with an error in a change of 2.7% among films, against a bar of 2% and 22% for predicting no change", "least_change_taken_as_resolved": "4%"}, "mean coordination number": {"bar": "missed, with an error in a change of 13% (15% among films), against a bar of 10% and 69% for predicting no change", "least_change_taken_as_resolved": "17%"}}}, "atoms_in_the_cell": {"Hf": 23, "O": 68, "Sc": 8, "Zr": 5}, "density_g_per_cm3": 7.884, "youngs_modulus_gpa": 168.162, "mean_coordination": 6.361, "mean_bond_length_angstrom": 2.109, "formation_energy_ev_per_atom": -3.749, "bulk_modulus_gpa": 145.029, "shear_modulus_gpa": 64.344, "failures": [], "structure_from_the_learned_potential": {"cubic_cell_side_angstrom": 10.868, "positions_angstrom": {"Hf": [[8.85, 8.497, 9.582], [0.147, 2.901, 6.758], [3.4, 3.253, 2.379], [4.459, 9.036, 4.834], [0.115, 10.399, 6.686], [2.082, 7.668, 2.985], [8.356, 5.642, 7.111], [3.86, 4.678, 10.494], [2.767, 8.887, 7.662], [8.049, 5.415, 10.414], [3.038, 0.999, 4.983], [1.885, 4.646, 4.802], [0.701, 10.168, 10.027], [2.607, 1.857, 8.557], [4.138, 8.134, 10.565], [0.586, 5.03, 1.15], [8.868, 0.238, 1.07], [0.461, 5.709, 8.54], [3.238, 0.639, 0.588], [1.069, 10.638, 2.936], [6.474, 1.446, 3.933], [6.047, 10.797, 9.426], [3.596, 5.674, 7.419]], "O": [[10.118, 6.625, 6.878], [4.311, 4.949, 1.536], [1.659, 1.121, 10.287], [5.984, 4.274, 10.379], [9.796, 1.244, 6.833], [3.514, 10.267, 6.259], [5.834, 2.582, 5.484], [4.75, 10.134, 0.497], [5.77, 5.082, 7.294], [3.496, 2.707, 0.405], [8.525, 7.175, 0.465], [7.643, 6.89, 8.828], [6.483, 1.806, 10.31], [9.433, 9.381, 5.787], [0.615, 2.988, 1.343], [0.613, 6.993, 1.59], [6.59, 1.225, 7.868], [7.546, 4.81, 1.376], [2.76, 9.529, 3.651], [2.399, 8.941, 9.709], [1.681, 4.696, 6.882], [0.843, 2.88, 8.719], [8.952, 7.174, 3.813], [9.985, 0.691, 10.265], [4.929, 9.103, 8.835], [1.083, 0.409, 4.903], [4.137, 0.846, 9.388], [7.936, 2.955, 3.311], [5.337, 2.694, 2.593], [9.967, 4.83, 2.544], [10.332, 7.096, 9.445], [1.611, 10.76, 8.091], [3.103, 2.968, 4.359], [7.825, 4.195, 8.658], [4.236, 7.654, 6.699], [6.22, 9.402, 5.954], [10.054, 9.305, 0.408], [2.036, 4.789, 2.702], [3.265, 7.457, 1.359], [1.218, 8.758, 6.307], [7.498, 9.943, 10.741], [4.253, 6.386, 9.448], [3.914, 3.649, 8.58], [4.825, 0.255, 4.188], [5.99, 8.602, 3.432], [2.218, 2.001, 6.619], [8.861, 2.344, 0.93], [10.239, 9.581, 8.501], [10.221, 0.716, 2.541], [0.265, 8.827, 3.327], [5.81, 7.705, 0.808], [9.986, 4.352, 7.546], [0.243, 3.395, 4.78], [8.353, 9.406, 2.483], [2.703, 1.202, 2.552], [1.728, 10.143, 1.069], [6.185, 5.556, 3.642], [3.834, 7.266, 3.933], [7.729, 0.169, 4.783], [6.99, 0.729, 1.962], [1.82, 5.087, 10.289], [7.907, 4.644, 5.46], [7.478, 7.243, 6.09], [3.814, 5.141, 5.506], [7.5, 9.592, 8.255], [1.208, 6.523, 4.48], [9.979, 4.641, 10.465], [2.068, 6.904, 7.992]], "Sc": [[6.233, 8.059, 7.487], [8.158, 5.11, 3.422], [7.89, 0.148, 6.779], [10.63, 2.539, 10.453], [10.648, 7.65, 5.326], [5.044, 6.681, 2.418], [9.984, 2.795, 2.818], [6.394, 9.48, 1.617]], "Zr": [[9.681, 7.875, 1.966], [5.789, 4.526, 5.328], [6.139, 3.168, 8.64], [7.741, 8.805, 4.608], [6.853, 2.876, 1.187]]}}, "structure_relaxed_by_dft": {"cubic_cell_side_angstrom": 10.817, "positions_angstrom": {"Hf": [[8.711, 8.458, 9.519], [0.16, 2.798, 6.682], [3.412, 3.239, 2.392], [4.445, 9.009, 4.83], [0.104, 10.294, 6.67], [2.099, 7.675, 2.935], [8.426, 5.737, 7.145], [3.885, 4.677, 10.463], [2.735, 8.835, 7.651], [8.102, 5.452, 10.308], [3.038, 0.981, 4.978], [1.897, 4.642, 4.783], [0.683, 10.113, 9.999], [2.594, 1.889, 8.554], [4.15, 8.11, 10.508], [0.631, 4.992, 1.183], [8.808, 0.248, 1.049], [0.479, 5.442, 8.49], [3.203, 0.642, 0.598], [1.056, 10.631, 2.957], [6.464, 1.475, 3.916], [6.005, 10.799, 9.394], [3.561, 5.656, 7.397]], "O": [[10.236, 6.453, 6.665], [4.349, 4.924, 1.551], [1.614, 1.147, 10.254], [5.974, 4.275, 10.326], [9.734, 1.183, 6.848], [3.504, 10.234, 6.266], [5.869, 2.58, 5.507], [4.72, 10.104, 0.519], [5.679, 5.047, 7.296], [3.49, 2.702, 0.413], [8.489, 7.197, 0.453], [7.331, 6.94, 8.837], [6.471, 1.822, 10.268], [9.392, 9.316, 5.769], [0.667, 2.942, 1.391], [0.623, 6.979, 1.53], [6.517, 1.249, 7.834], [7.589, 4.829, 1.35], [2.748, 9.532, 3.681], [2.384, 8.906, 9.696], [1.682, 4.652, 6.851], [0.865, 3.001, 8.696], [8.925, 7.155, 3.791], [9.902, 0.68, 10.157], [4.882, 9.104, 8.786], [1.047, 0.424, 4.934], [4.089, 0.842, 9.38], [7.926, 2.971, 3.325], [5.351, 2.714, 2.603], [9.966, 4.816, 2.57], [9.692, 6.586, 9.07], [1.563, 10.721, 8.077], [3.122, 2.961, 4.369], [7.823, 4.234, 8.605], [4.19, 7.626, 6.675], [6.199, 9.399, 5.942], [9.993, 9.242, 0.362], [2.086, 4.788, 2.692], [3.275, 7.4, 1.329], [1.244, 8.707, 6.248], [7.439, 9.897, 10.692], [4.24, 6.378, 9.393], [3.885, 3.638, 8.568], [4.825, 0.271, 4.177], [5.966, 8.571, 3.427], [2.233, 1.995, 6.614], [8.85, 2.343, 0.935], [10.258, 9.322, 8.495], [10.152, 0.707, 2.532], [0.274, 8.806, 3.289], [5.807, 7.695, 0.812], [9.926, 4.225, 7.443], [0.269, 3.338, 4.735], [8.317, 9.384, 2.462], [2.702, 1.192, 2.574], [1.698, 10.098, 1.089], [6.195, 5.561, 3.643], [3.827, 7.257, 3.904], [7.716, 0.18, 4.745], [6.961, 0.754, 1.95], [1.848, 5.072, 10.259], [7.877, 4.702, 5.504], [7.496, 7.269, 6.11], [3.796, 5.155, 5.473], [7.471, 9.596, 8.229], [1.253, 6.509, 4.399], [10.036, 4.567, 10.46], [1.997, 6.842, 8.02]], "Sc": [[6.162, 8.027, 7.48], [8.162, 5.113, 3.459], [7.809, 0.179, 6.742], [10.605, 2.511, 10.435], [10.625, 7.608, 5.223], [5.059, 6.662, 2.412], [9.958, 2.777, 2.84], [6.355, 9.47, 1.638]], "Zr": [[9.649, 7.856, 1.952], [5.792, 4.53, 5.328], [6.134, 3.216, 8.57], [7.713, 8.79, 4.591], [6.849, 2.93, 1.173]]}}, "run_times": ["melt and quench on the learned potential PET-MAD-S 1.6 (with VASP's single points, to correct its pressure), 6 runs (96 to 104 atoms): 5,856 to 10,837 s each on 4 vCPUs (AMD EPYC).", "r²SCAN+rVV10 relaxation in VASP, 6 runs (96 to 104 atoms): 298 to 1,497 s each on 16 vCPUs (AMD EPYC, Intel Xeon).", "r²SCAN response to a field in VASP, 4 runs (99 to 104 atoms): 1,790 to 3,824 s each on 16 vCPUs (AMD EPYC).", "r²SCAN+rVV10 force constants in VASP, 4 runs (99 to 104 atoms): 446 to 1,274 s each on 16 vCPUs (AMD EPYC).", "r²SCAN+rVV10 elastic constants in VASP, 6 runs (96 to 104 atoms): 558 to 1,457 s each on 16 vCPUs (AMD EPYC, Intel Xeon).", "HSE06 levels in VASP, 4 runs (99 to 104 atoms): 185 to 516 s each on 16 vCPUs (AMD EPYC, Intel Xeon).", "r²SCAN optical spectrum in VASP, 4 runs (99 to 104 atoms): 716 to 1,108 s each on 16 vCPUs (AMD EPYC, Intel Xeon)."]}